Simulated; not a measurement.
{"property": "binding of a point defect to a dislocation", "host": "ZnS", "host_structure": "zinc-blende", "dislocation": "30° Shockley partial", "burgers_vector": "1/6⟨112⟩, 2.20 Å long", "line": "⟨110⟩", "glide_plane": "{111}", "core": "S core", "form": "glide set, unreconstructed", "defect": "In in place of Zn", "series": ["Substitutes for Zn, and its vacancy, at the 30° Shockley partial (S core) in ZnS, by defect", "In in place of Zn at the dislocations of ZnS, by dislocation"], "definition": "The defect's energy in the perfect crystal less that at its best place found at the core, each over the same cell without it, so that a positive value means attraction. The defect is defined by the atoms added and removed, and may take any shape. The main value has the Fermi level at the middle of each method's own gap, and on each side the charge that HSE06 makes stable there, among those found. The cores' own bands keep their filling.", "cell": "A periodic cell of 576 atoms, 15.2 Å long along the line, has two straight dislocations of opposite sign, joined by a ribbon of intrinsic stacking fault. Each lies 18 Å from the nearest other, and the cell was strained to cancel its mean stress, except along the line. The two cores are chemically unlike, and can carry opposite charges, which shifts each one's electrostatic potential. One dislocation takes the defect.", "method": "Plane-wave PAW DFT in our DFT code, at 0 K, with no vibrations or spin–orbit coupling. Every run has a cutoff of 330 eV (the middle of its fade, and below the program's default for many elements) and Gaussian smearing of 0.01 eV. r²SCAN relaxed the structures, at its own lattice. The values in HSE06 and a dielectric-dependent r²SCAN hybrid (18.4% exact exchange, which is 1/ε∞ in r²SCAN) are single points on those. Each supercell's energy follows our DFT code's search for lower electronic states, magnetic ones included. The reference is a perfect supercell of 576 atoms with the same length along the line. Forces are under 0.02 eV/Å, at the k-point (¼, ¼, ¼). Charged cells have Kumagai and Oba's correction, with r²SCAN's static permittivity (a mean of 8.5), and the two cells are aligned by the potential at the atoms farthest from the cores. A charge counts only where our own test finds its carriers bound to the defect, and not spread through the cell or along a core. A carrier that only a hybrid's own relaxation would trap is missed.", "search": "At the core the learned potential PET-MAD made 56 relaxations, from unlike sites and from random leaps. At each charge of the main search another learned potential relaxed 36 starts. DFT relaxed 25 structures: the lowest of those and some sites picked for their strain or bonding, and at other charges its own lowest and some with a bond opened. The perfect crystal was searched likewise, with 8 in DFT.", "known_errors": "This kind of calculation missed its small check against measurements. In Si, r²SCAN binds neutral O 44% and neutral B 90% more strongly than measured, and neutral Au 53% more weakly, though measurements average over sites. A weaker check of sites, mostly against images of nitride alloys, passed with 9 of 10: in eight cases in GaN, AlN and diamond (four from one experiment) r²SCAN puts the solute on the observed side of the core, as its size alone would, and in GaN it picks the dislocation that gathers more Al, but not the one that gathers more Mg. Binding energies in other hosts, and the charge levels, are unchecked. In 15 repeats, a cell with 1.8 times the atoms changed r²SCAN's binding by 0.025 eV (3%) on average, and by up to 0.08 eV (20%) for a charged dopant in GaAs. In 5, a longer line changed it by 0.016 eV (1%) on average. In 29 random cases, two searches from different seeds, one twice as wide and neither with exchanges of atoms, gave main values within 0.05 eV in 25. For a vacancy and an interstitial in SiC they differed by 0.6 and 0.7 eV (19 and 66%). In 6 cases the energy at some charge differed by over 0.1 eV, so the other charges and the levels are less sure. On 67 bindings in 14 semiconductors, r²SCAN in VASP differed by 0.024 eV (2%) on average, and at most by 0.18 eV (43%), for Cu in InP. That leaves out five in which VASP ended in another spin state, and those in which it gave no value. In 58 tests of r²SCAN, PBEsol and RPBE on small cells, these settings gave forces within 0.5% of those at 600 eV with the default cores.", "doubts": ["A charged defect's binding here includes the electrostatic potential of a charged line, which depends on the distance to the other core, and in a real crystal on its screening.", "Some of these results are doubtful; see the notes after them."], "charge": {"at_the_core": 1, "in_the_perfect_crystal": 1}, "binding_energy_eV": {"r²SCAN": 1.08, "HSE06": 1.12, "dielectric-dependent r²SCAN hybrid": 1.12}, "agreement": "All find attraction. They span 0.04 eV, or 4% of their mean size.", "by_charge": {"+3": {"r²SCAN at the core": "4 S at 2.42–2.65 Å, 0.0 μB, but not stable while the clean core is neutral, so the core itself may hold these carriers", "r²SCAN in the perfect crystal": "not calculated"}, "+2": {"r²SCAN at the core": "4 S at 2.41–2.65 Å, 1.0 μB, but not stable while the clean core is neutral, so the core itself may hold these carriers", "r²SCAN in the perfect crystal": "not calculated"}, "+1": {"r²SCAN at the core": "5 S at 2.41–2.94 Å, 0.0 μB", "r²SCAN in the perfect crystal": "4 S at 2.46 Å, 0.0 μB", "binding_eV": {"r²SCAN": 1.08, "HSE06": 1.12}}, "0": {"r²SCAN at the core": "changes the other dislocation's bonds, probably by passing carriers to it", "r²SCAN in the perfect crystal": "4 S at 2.60–2.61 Å, 1.0 μB"}, "−1": {"r²SCAN at the core": "changes the other dislocation's bonds, probably by passing carriers to it", "r²SCAN in the perfect crystal": "4 S + 3 Zn at 2.72–3.19 Å, 0.0 μB"}, "−3": {"r²SCAN at the core": "not calculated", "r²SCAN in the perfect crystal": "leaves electrons in a band"}}, "charge_levels": {"about": "Transitions between the charges that count, in eV above the perfect crystal's valence edge, so with no shallow, hydrogen-like ones. HSE06 has only the charges that r²SCAN makes stable, or nearly so, in or near its gap, at the core or in the crystal. The core's are given only within the window in which the clean core stays neutral, as judged by the clean array's bands and by opening or forming a bond to trap two carriers, with like trials of one.", "r²SCAN": {"crystal's_gap": 2.71, "in_the_perfect_crystal": {"+1/0": 2.61}, "window": [0.99, 2.47], "at_the_core": "none found", "binding_eV_with_the_Fermi_level_at_the_window's_ends": [1.08, 1.08]}, "HSE06": {"crystal's_gap": 3.38, "in_the_perfect_crystal": {"+1/0": 3.18, "0/−1": 3.19}, "window": [1.42, 3.14], "at_the_core": "none found", "binding_eV_with_the_Fermi_level_at_the_window's_ends": [1.12, 1.12]}}, "by_place": {"about": "r²SCAN's binding at each unlike place that it relaxed, with the charge +1 there and in the perfect crystal.", "columns": ["x from the core's middle (Å)", "y", "the clean site's volume (% over the crystal's)", "nearest atoms", "binding (eV)"], "rows": [[2.0, 0.5, -0.4, "5 S at 2.41–2.94 Å", 1.08], [-1.3, 0.5, 0.0, "5 S at 2.41–2.98 Å", 1.07], [0.4, -2.4, -1.7, "4 S at 2.39–2.51 Å", 0.72], [1.0, 3.6, 4.2, "4 S at 2.45–2.52 Å", 0.47], [9.3, -8.6, 0.0, "4 S at 2.46 Å", 0.0, "between the dislocations"]]}, "structures_in_r²SCAN": {"about": "Of the main states. Atoms are given in Å from the guest, with z along the line, and at the core y normal to {111}. The crystal's nearest neighbours are 2.33 Å apart. A Löwdin charge depends on its basis, and suits only a comparison of the two places.", "clean_core": {"period_ang": 3.81, "in_7.62_ang_of_line": {"rings_of_3_4_5_or_7_atoms": {}, "atoms_without_their_four_usual_neighbours": {"S bonded to 3 Zn": 2}}, "shortest_and_longest_bonds_ang": {"Zn–S": [2.24, 2.51]}, "least_and_greatest_bond_angle_deg": [86, 135]}, "at_the_core": {"ang_from_the_core's_middle": 2.1, "side": "away from the extra half-plane (stretched)", "clean_site's_Voronoi_volume_percent_over_the_crystal's": -0.4, "clean_site's_neighbours": {"S": 4}, "electron's_potential_energy_at_the_clean_site_over_the_far_atoms'_eV": 0.68, "nearest_atoms": "5 S at 2.41–2.94 Å", "ang_off_its_site": 0.73, "host_atoms_that_moved_over_0.3_bonds": 5, "Lowdin_charge_e": 0.51, "moment_added_to_the_cell_muB": 0.0, "charge_correction_eV": 0.09, "atoms": ["In 0.00 0.00 0.00", "S -1.62 -0.74 1.62", "S 1.71 -0.81 -1.50", "S 0.05 2.53 0.04", "S -1.48 -0.62 -2.26", "S 1.54 -0.67 2.42", "Zn -1.59 -3.01 1.23", "Zn 1.75 -3.04 -1.00", "S -0.46 -3.77 -0.69", "Zn -1.10 3.18 1.99", "Zn -1.14 3.24 -1.93", "Zn -3.68 0.20 1.47", "Zn 2.33 3.22 0.25", "Zn 3.77 0.14 -1.33", "Zn -0.29 0.11 -4.09", "Zn -1.53 -2.92 -2.56"]}, "in_the_perfect_crystal": {"nearest_atoms": "4 S at 2.46 Å", "ang_off_its_site": 0.0, "host_atoms_that_moved_over_0.3_bonds": 0, "Lowdin_charge_e": 0.51, "moment_added_to_the_cell_muB": 0.0, "charge_correction_eV": 0.09, "atoms": ["In 0.00 0.00 0.00", "S 0.00 2.46 0.00", "S -2.32 -0.82 0.00", "S 1.16 -0.82 2.01", "S 1.16 -0.82 -2.01", "Zn -0.02 0.02 -3.88", "Zn -0.02 0.02 3.88", "Zn -1.14 3.16 -1.97", "Zn -3.36 0.02 -1.97", "Zn -3.36 0.02 1.97", "Zn -1.14 3.16 1.97", "Zn 3.39 0.02 1.92", "Zn 3.39 0.02 -1.92", "Zn 1.11 -3.20 1.92", "Zn -2.22 -3.20 0.00", "Zn 2.27 3.16 0.00", "Zn 1.11 -3.20 -1.92"]}}, "notes_on_the_results": {"doubts": ["With the guest replaced by Zn again, the dislocation relaxed up to 0.03 eV below the clean cell in r²SCAN. In every method such a fall is taken off the binding of each state whose core has changed in that way, which for the main one is 0.03 eV in r²SCAN, 0.05 eV in HSE06 and 0.04 eV in the dielectric-dependent r²SCAN hybrid. A state that is only about halfway there is unsure by the whole fall, and a level includes any difference between its two charges' falls.", "Atoms over two bonds from the defect moved by up to 1.1 Å, so the core has shifted or been rebuilt, and the value holds for one defect in each 15 Å of line."]}, "run_times": ["r²SCAN relaxation of the host alone in the dipole's cell, with a search for lower electronic states, in our DFT code (576 atoms): 43 s on one H100.", "a search of a defect's sites and shapes, with the learned potential PET-MAD, 2 runs (576 atoms): 214 to 442 s each on 16 vCPUs (AMD EPYC 9755).", "r²SCAN relaxation of the defect in the dipole's cell, with a search for lower electronic states, in our DFT code, 25 runs (576 atoms): 40 to 332 s each on one H100.", "relaxations with a learned potential, and not DFT, 9 runs (576 atoms): 7 to 13 s each on one shared H100.", "r²SCAN relaxation of the host after the guest has left, in the dipole's cell, with a search for lower electronic states, in our DFT code, 6 runs (576 atoms): 44 to 63 s each on one H100.", "HSE06 single point of the defect in the dipole's cell, with a search for lower electronic states, in our DFT code, 3 runs (576 atoms): 88 to 94 s each on one H100.", "HSE06 single point of the host alone in the dipole's cell, with a search for lower electronic states, in our DFT code (576 atoms): 93 s on one H100.", "HSE06 single point of the host after the guest has left, in the dipole's cell, with a search for lower electronic states, in our DFT code (576 atoms): 90 s on one H100.", "r²SCAN relaxation of carriers that the clean core traps, in the dipole's cell, with a search for lower electronic states, in our DFT code, 7 runs (576 atoms): 48 to 412 s each on one H100.", "HSE06 single point of carriers that the clean core traps, in the dipole's cell, with a search for lower electronic states, in our DFT code, 3 runs (576 atoms): 89 to 92 s each on one H100.", "dielectric-dependent r²SCAN hybrid single point of the defect in the dipole's cell, with a search for lower electronic states, in our DFT code (576 atoms): 126 s on one H100.", "dielectric-dependent r²SCAN hybrid single point of the host alone in the dipole's cell, with a search for lower electronic states, in our DFT code (576 atoms): 127 s on one H100.", "dielectric-dependent r²SCAN hybrid single point of the host after the guest has left, in the dipole's cell, with a search for lower electronic states, in our DFT code (576 atoms): 127 s on one H100.", "r²SCAN relaxation of the host alone in the perfect supercell, with a search for lower electronic states, in our DFT code (576 atoms): 36 s on one H100.", "r²SCAN relaxation of the defect in the perfect supercell, with a search for lower electronic states, in our DFT code, 8 runs (576 atoms): 40 to 77 s each on one H100.", "HSE06 single point of the defect in the perfect supercell, with a search for lower electronic states, in our DFT code, 3 runs (576 atoms): 90 to 94 s each on one H100.", "HSE06 single point of the host alone in the perfect supercell, with a search for lower electronic states, in our DFT code (576 atoms): 92 s on one H100.", "dielectric-dependent r²SCAN hybrid single point of the defect in the perfect supercell, with a search for lower electronic states, in our DFT code (576 atoms): 127 s on one H100.", "dielectric-dependent r²SCAN hybrid single point of the host alone in the perfect supercell, with a search for lower electronic states, in our DFT code (576 atoms): 130 s on one H100."]}